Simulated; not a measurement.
{"formula": "Mg2CdO2(SO4)", "space_group": "P-1", "property": "Bader charges", "method": {"name": "r²SCAN, with Bader's analysis of the density", "program": "our DFT code", "known_error": "In our tests on over 100 crystals, our DFT code's and VASP's mean charges of an element differed by 0.01 e in the median, and by about 0.3 e at most, in perchlorates, where our DFT code's match a calculation with all the electrons."}, "notes": ["Sites are numbered by element in the order of the structure's list, and are given only where an element's atoms differ by 0.05 e or more.", "A Bader charge is not an oxidation state: in a salt it's usually smaller, and in an alloy it also counts how the atoms share the space.", "Our own script averages the atoms' charges, and gives any maximum of the density on a bond between two like atoms of a non-metal or metalloid to those atoms.", "The remaining notes are on the crystal's structure and ground state.", "The gap in r²SCAN is typically 20 to 30% too narrow, by our tests."], "structure": {"cell": {"a": 6.454, "b": 6.615, "c": 6.638, "alpha": 75.04, "beta": 61.46, "gamma": 88.6}, "sites": [["Mg", "2i", 0.1699, 0.2163, -0.0001], ["Mg", "2i", 0.3116, 0.6293, 0.5573], ["Cd", "2i", 0.1588, 0.168, 0.5112], ["S", "2i", 0.3074, 0.7157, 0.0375], ["O", "2i", 0.0627, 0.8179, 0.6575], ["O", "2i", 0.1533, 0.8861, 0.033], ["O", "2i", 0.2373, 0.6027, 0.2862], ["O", "2i", 0.2715, 0.5696, 0.919], ["O", "2i", 0.3353, 0.3151, 0.6444], ["O", "2i", 0.4427, 0.189, 0.0925]], "relaxed_in": "r²SCAN", "starting_structure": "a calculated one from the Open Quantum Materials Database"}, "values": {"mean_charges_e": {"Mg": 1.77, "Cd": 1.28, "S": 4.11, "O": -1.49}, "charges_of_unlike_sites_e": {"O1": -1.45, "O2": -1.49, "O3": -1.48, "O4": -1.5, "O5": -1.53, "O6": -1.46}, "mean_basin_volumes_Å3": {"Mg": 5.1, "Cd": 16.0, "S": 3.4, "O": 15.0}}, "ground_state": {"method": "r²SCAN", "program": "our DFT code", "energy_above_hull_meV_per_atom": 44, "magnetic_order": "none"}, "run_times": {"this_property": ["Our DFT code, r²SCAN single point with Bader charges (20 atoms, 180 k-points): 26 s on 16 vCPUs (Intel Xeon)."]}}